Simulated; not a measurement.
{"formula": "Rh2InSn", "space_group": "I4/mmm", "property": "electric field gradients and quadrupole couplings", "method": {"name": "r²SCAN", "program": "dft", "known_error": "In our tests on 74 crystals, 83 quadrupole couplings of various elements lay typically 10% from the measured ones, and within 25% four times in five, though small ones can be far off."}, "notes": ["The gradients are for atoms at rest. Vzz is the tensor's principal value of largest size. A coupling is the size of eQVzz/h, for the isotope's tabulated quadrupole moment Q (Stone, IAEA, INDC(NDS)-0833, 2021).", "Spin–orbit coupling is left out, which can move the gradients at and beside In and Sn. In our tests it moved some heavy elements' by next to nothing, and Bi's in Bi₂Se₃ by over half."], "caution": "Some of these results are doubtful; see the notes after them.", "structure": {"cell": {"a": 4.369, "c": 6.985}, "sites": [["Rh", "4d", 0, 0.5, 0.25], ["In", "2a", 0, 0, 0], ["Sn", "2b", 0, 0, 0.5]], "relaxed_in": "r²SCAN", "starting_structure": "a calculated one from the Open Quantum Materials Database"}, "values": {"sites": {"Rh": {"Vzz_1e21_V_per_m2": 1.63, "asymmetry": 0.0}, "In": {"Vzz_1e21_V_per_m2": -4.69, "asymmetry": 0.0, "Vzz_axis": "along c", "isotope": "115In", "quadrupole_coupling_size_MHz": 87.6, "highest_NQR_line_MHz": 14.6}, "Sn": {"Vzz_1e21_V_per_m2": -5.17, "asymmetry": 0.0}}}, "ground_state": {"method": "r²SCAN", "program": "dft", "energy_above_hull_meV_per_atom": 81, "magnetic_order": "none"}, "notes_on_the_results": {"notes": ["By Löwdin's projections, In's p orbital along the axis of Vzz holds 0.76 electrons, and the two across it 0.69 each on average. These counts move charge from anions to cations, so they compare only between sites with like neighbours, and to about 0.03 electron. In our tests an imbalance of under 0.2 electron followed the gradient poorly.", "At Rh and Sn, a coarser mesh of k-points may change the gradient by up to a quarter, or by 0.04 × 10²¹ V/m² where it is small."]}, "run_times": {"this_property": ["r²SCAN single point with electric field gradients (4 atoms, 15,552 k-points): 15 s on 16 vCPUs (AMD EPYC).", "r²SCAN single point with electric field gradients (4 atoms, 19×19×19 k-mesh): 26 s on 4 vCPUs (AMD EPYC).", "r²SCAN single point (4 atoms, 15×15×15 k-mesh): 23 s on 4 vCPUs (Intel Xeon).", "Together these used 7.3 vCPU-minutes."]}}